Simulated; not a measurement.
{"formula": "Ba3YNb2O9", "space_group": "P-3m1", "property": "band gap", "method": {"name": "HSE06, without phonons or spin–orbit coupling", "program": "dft", "known_error": "In our tests HSE06 left no gap in two magnets that are measured to have one of about 1 eV or more."}, "notes": ["The calculation keeps the crystal's symmetry, so it could miss a gap that needs orbitals or charges to order, or atoms to pair.", "Spin–orbit coupling, which is left out, can open a gap in a partly filled 4d or 5d shell.", "An atomic sphere holds only a third to three quarters of a 4d or 5d ion's spin.", "The remaining notes are on the crystal's structure and ground state.", "Without a U, r²SCAN can turn an insulating oxide or halide with moments into a metal.", "r²SCAN can give a metal moments that are too large, or that the real one lacks, and can choose the wrong order."], "caution": "The crystal's structure or ground state is in some doubt; see the notes after the results.", "values": {"band_gap_eV": 0.0, "sizes_of_the_largest_moments_within_atomic_spheres_μB": {"Nb": 0.18}}, "structure": {"cell": {"a": 5.917, "c": 7.263}, "sites": [["Ba", "1a", 0, 0, 0], ["Ba", "2d", "1/3", "2/3", 0.3304], ["Y", "1b", 0, 0, 0.5], ["Nb", "2d", "1/3", "2/3", 0.8366], ["O", "3e", 0.5, 0, 0], ["O", "6i", 0.1752, 0.8248, 0.6813]], "relaxed_in": "r²SCAN", "starting_structure": "a calculated one from the Alexandria database"}, "ground_state": {"method": "r²SCAN", "program": "dft", "energy_above_hull_meV_per_atom": 13, "band_gap_eV": 0.0, "magnetic_order": "antiferromagnetic", "kind_of_order_is_decided_in_this_method": false}, "notes_on_the_results": {"notes": ["The remaining notes are on the crystal's structure and ground state.", "The magnetic order is undecided, since the lowest states are too close to rank with confidence.", "The ground state's Fermi level lies about 0.4 eV above a gap of about 3.1 eV, with 2 electrons between them for every 30 atoms."]}, "run_times": {"this_property": ["HSE06 single point with band energies, 2 runs (30 atoms, 50 k-points, bands at 5 k-points, spin-polarised): 2.1 to 2.5 min each on 32 vCPUs (AMD EPYC).", "PBEsol+U single point, 2 runs (30 atoms, 9 k-points, spin-polarised): 11 to 13 s each on 4 vCPUs (AMD EPYC).", "PBEsol+U search for the lowest filling of the orbitals (30 atoms, 9 k-points, spin-polarised, light settings): 2.1 min on 4 vCPUs (AMD EPYC).", "Together these used 2.6 vCPU-hours."]}}